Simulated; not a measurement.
{"formula": "HoFe4Al8", "space_group": "I4/mmm", "property": "magnetic ground state among collinear orders", "method": {"name": "r²SCAN", "program": "our DFT code", "known_error": "On metals of V to Ni other than oxides and halides in our tests, it told rightly whether a magnet has a net moment or is an antiferromagnet in 82 of 96, made strong magnets' net moments 14% too large on average, and gave moments to 13 of 22 that have no magnetic order. Its competing phases and elements may have used one too. Put on one zero, their energies agreed within 0.13 meV per atom in nine of ten, but about one magnetic run in fifty ended in another state."}, "notes": ["The moments are spins alone, and a site's is that within a sphere whose radius is about 0.4 of its atom's shortest bond.", "A label such as Al1 counts that element's sites, in the structure's order.", "Moments that are too large can reverse the polarisation's sign, as they do in iron.", "Ho is calculated as trivalent, with its 4f electrons held in the core, so their moment and levels are left out. Its PAW file is pslibrary's, regenerated with an added f projector that was set by agreement with VASP.", "In our tests r²SCAN made most magnetic metals' net moments too large, a few by over half. A weak moment can be several times too large, and even a large one may not be real."], "caution": "Some of these results are doubtful; see the notes after them.", "structure": {"cell": {"a": 8.696, "c": 4.993}, "sites": [["Ho", "2a", 0, 0, 0], ["Fe", "8f", 0.25, 0.25, 0.25], ["Al", "8i", 0.3411, 0, 0], ["Al", "8j", 0.2781, 0.5, 0]], "relaxed_in": "r²SCAN", "starting_structure": "a calculated one from the Materials Project"}, "values": {"magnetic_order_without_4f_moments": "ferromagnetic", "kind_of_order_is_decided_in_this_method": true, "net_moment_without_4f_moments_μB_per_formula_unit": 7.0, "magnetisation_without_4f_moments_T": 0.43, "site_moments_without_4f_moments_μB": {"Ho": -0.1, "Fe": 1.99, "Al1": -0.04, "Al2": -0.05}, "spin_polarisation_at_fermi_level_percent_without_4f_moments": -45, "list_of_orders": [{"order": "parallel spins", "energy_meV_per_magnetic_atom": 0}, {"order": "spins opposed in none of the Fe–Fe pairs at 2.50 Å and all at 4.35 Å", "energy_meV_per_magnetic_atom": 6.3}, {"order": "spins opposed in none of the Fe–Fe pairs at 2.50 Å and half at 4.35 Å", "energy_meV_per_magnetic_atom": 7.9}, {"order": "spins opposed in half of the Fe–Fe pairs at 2.50 Å and half at 4.35 Å", "energy_meV_per_magnetic_atom": 105}, {"order": "spins opposed in all of the Fe–Fe pairs at 2.50 Å and all at 4.35 Å", "energy_meV_per_magnetic_atom": 269}]}, "ground_state": {"method": "r²SCAN", "program": "our DFT code", "energy_above_hull_meV_per_atom": 0}, "notes_on_the_results": {"notes": ["By their coarse meshes of k-points, the list's energies can be several meV off.", "The polarisation is averaged over about 0.1 eV, and is negative since it favours the minority spin.", "This is the lowest state found from 15 collinear starts. The list's distances and energies, per Fe, are from rougher runs with fewer k-points, on the structure relaxed from parallel spins. With the two compared states relaxed and with the full k-points, the best other state lies 4.4 meV per Fe higher. The list leaves out further states, from +111 up."]}}